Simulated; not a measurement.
{"property": "hyperfine couplings of a paramagnetic defect, as ESR and ENDOR would see them", "host": "wurtzite ZnO", "formula": "ZnO", "defect": "Ag on a site of Zn", "symbol": "Ag_Zn", "charge": 0, "spin_S": "1/2", "method": "Every coupling is calculated by DFT, and not measured, in the plane-wave PAW program VASP 6.6.1 (a patched build), with the tensors as in Szász, Hornos, Marsman and Gali (Phys. Rev. B 88, 075202). Each is under its method's name: the screened hybrid HSE06; DD-PBE0, an unscreened hybrid with a share of 1/ε∞ = 0.229 of exact exchange (with ε∞ from r²SCAN in our DFT code); the meta-GGA r²SCAN; or the GGA PBEsol. With less exact exchange a trapped carrier tends to spread further. The cell has 140 sites, on r²SCAN's lattice from our DFT code, with the Γ point alone, a cutoff of 400 eV and the PAW files Ag_sv_GW, O and Zn_GW. The starting structure and the spin came from an earlier search over sites, shapes and spins, in r²SCAN and HSE06 in our DFT code. HSE06 relaxed it at that spin, aiming at forces under 0.05 eV/Å. Each method was then made self-consistent at that one structure and spin, from HSE06's orbitals. To show the one k-point's error, which is probably smaller in the hybrids, PBEsol was also run on a 2×2×2 Monkhorst–Pack mesh. The contact term includes VASP's perturbative term for the core's polarisation at Ag and O, which VASP finds with a GGA's potential in every method. It leaves out the frozen core's polarisation at Zn. The calculation is scalar-relativistic, with no spin–orbit coupling, and so has no g shift and no orbital term. It has no vibrations either. Nuclear spins, moments and abundances are from EasySpin's table, after Stone (IAEA INDC(NDS)-0658 and 0650). For Zn the quadrupole moment is from Stone's later table (INDC(NDS)-0833).", "lab_check": "For transition-metal guests' own nuclei, the method missed its check against 28 measured couplings: HSE06's median error in a coupling's size was 39%, with 8 within 30%. DD-PBE0's was 39%, r²SCAN's 51% and PBEsol's 48%. Even the 16 d³ and d⁵ ions of V to Fe, which have little orbital moment, were all too small in size in HSE06, by 30 to 57%. The 5 d⁷ and d⁸ ions of Co, Ni and Cu, whose orbital term is left out, were all too large, by 15 to 216%. For nuclei other than transition-metal guests' own, the method passed its check against 73 measured couplings of 45 centres: HSE06's median error in a coupling's size was 7%, with 65 within 30%. DD-PBE0's was 7%, r²SCAN's 10% and PBEsol's 19%. HSE06's median error in 16 measured quadrupole couplings' sizes was 8%, and 58 of 71 centres had the point group of their source's model. Signs weren't checked, and many of the measured values were read from abstracts or from others' tables. Another 8 measured centres have no finished calculation.", "known_error": "In tests in HSE06 on a few centres, the largest coupling of the atom with the most spin changed by up to 7% in a cell twice as large (5 centres, in SiC, AlN, Si₃N₄ and HfO₂), by up to 3% with a higher cutoff and finer grids (9 centres), and by under 1% when relaxed further (10). In the first two of those tests, weaker couplings changed by up to 11% and 6%. All of those were at the Γ point. For five more centres in smaller cells of InGaZnO₄, In₂O₃ and ZnO, three of them at a mean-value point, the higher cutoff and finer grids changed none by over 4%. In narrower gaps the spin reaches further, and the errors are larger: for Se⁺ in Si, in PBEsol, 512 sites on a mesh changed the nearest Si's coupling by about 20%, and a weaker one by over a factor of two. Each PAW file was tested on a few small radicals or free ions, against all-electron X2C in PySCF in the same functional, with the coupling's operator by our own code. Each isotope below has VASP's error in a for the worst test with s-like spin, and for the worst with pure p or d spin, whose a comes from polarisation alone, where there was such a test. Those errors are percentages of the all-electron HSE06 value, and a positive one lies on the side away from zero. With p or d spin, much of r²SCAN's and PBEsol's difference from HSE06 in a is this error in the core's treatment, so b and the atoms' spins compare the functionals more fairly. The field gradients weren't tested in that way. Quadrupole couplings of B, Zn, Ga, Ge and In may be somewhat off. Searching 61 defects again, with three times the random moves, found a lower state at 7 of their 183 stable charges (4%).", "definitions": "Couplings are for H = S·A·I, with the state's whole spin S, and include the sign of the isotope's magnetic moment. The isotropic part a is the contact term. The axial part b is half of the dipolar principal value of largest size, so an axial tensor has a + 2b along its axis and a − b across it. At g = 2, 28.0 MHz splits a line by 1 mT. Vzz is the electric field gradient's principal value of largest size, and η is |Vxx − Vyy|/|Vzz|. In the methods other than HSE06, b and Vzz are from the principal values whose axes lie nearest to HSE06's. An atom's spin is the net spin, in electrons, of all the space that is nearer to it than to any other atom, so a vacancy's is shared among its neighbours. The parts by angular momentum are those within its PAW sphere, which misses much of a diffuse orbital and can take in some of a neighbour's. Places are in Å from the defect's middle. They and the axes are in the Cartesian frame of the primitive cell below. A small v is a vacancy.", "notes": ["In PBEsol on the mesh a level is partly filled, or a filled one lies above an empty one, so there the state isn't a gapped ground state at this spin.", "Spin lies in the d shell of Ag. Except in high-spin d⁵ and octahedral d³, the missing orbital term can change its couplings by up to a factor of three, or even their sign."], "structure_in_HSE06": {"in_words": "One Ag lies on a 4-fold site of Zn, with 4 O at 2.08 to 2.21 Å.", "atoms_as_element_x_y_z_spin": ["Ag 0.00 0.00 0.00 0.45", "O 0.00 0.00 2.08 0.32", "O 1.80 1.06 -0.64 0.06", "O -0.02 -2.09 -0.65 0.06", "O -1.82 1.06 -0.66 0.06"]}, "spin_on_all_atoms_by_element": {"HSE06": {"Ag": 0.45, "O": 0.54, "Zn": 0.01}, "DD-PBE0": {"Ag": 0.45, "O": 0.54, "Zn": 0.01}, "r²SCAN": {"Ag": 0.38, "O": 0.58, "Zn": 0.04}, "PBEsol": {"Ag": 0.34, "O": 0.59, "Zn": 0.07}, "PBEsol on the mesh": {"Ag": 0.34, "O": 0.58, "Zn": 0.07}}, "isotopes": {"¹⁰⁷Ag": {"I": "1/2", "γ/2π_MHz/T": -1.731, "natural_abundance_percent": 51.839, "tests_on_radicals": {"with pure d spin": {"all_electron_a_in_HSE06_MHz": 108, "VASP's_error_percent": {"HSE06": 2}}, "with s-like spin": {"all_electron_a_in_HSE06_MHz": -1759, "VASP's_error_percent": {"HSE06": 1, "r²SCAN": 1, "PBEsol": 0}}, "VASP's_error_in_b_in_HSE06_percent": 1}}, "¹⁷O": {"I": "5/2", "γ/2π_MHz/T": -5.774, "Q_barn": -0.0256, "natural_abundance_percent": 0.038, "tests_on_radicals": {"with s-like spin": {"all_electron_a_in_HSE06_MHz": -275, "VASP's_error_percent": {"HSE06": 3, "r²SCAN": 15, "PBEsol": 6}}, "with pure p spin": {"all_electron_a_in_HSE06_MHz": -58.8, "VASP's_error_percent": {"HSE06": 5, "r²SCAN": 69, "PBEsol": 19}}, "VASP's_error_in_b_in_HSE06_percent": 2}}, "⁶⁷Zn": {"I": "5/2", "γ/2π_MHz/T": 2.669, "Q_barn": 0.122, "natural_abundance_percent": 4.1, "tests_on_radicals": {"with s-like spin": {"all_electron_a_in_HSE06_MHz": 577, "VASP's_error_percent": {"HSE06": -2, "r²SCAN": -1, "PBEsol": 0}}, "VASP's_error_in_b_in_HSE06_percent": 3}}}, "about_the_shells": "No symmetry was imposed on the runs. The approximate point group has those of the crystal's operations that keep the nearby atoms within 0.07 Å (0.2 Å in a flexible network, if its bonds match), and the main spins and their couplings within 15%, in HSE06 or on a mesh if one was run. Spins and tensors are averaged over it, since the supercell and its k-point often have less symmetry than the defect. Where they split like nuclei by more than that, the group found is too low. A shell is the nuclei of one element that lie about as far from the defect's middle and whose principal values match within about 5% of the largest, by symmetry or by chance. Its values are their mean, and its place, neighbours and axis are those of one of them. Only the defect's own atoms, those with the most spin and the most strongly coupled are given, and none that lies nearly as close to the defect's image in the next cell. The values are for one frozen structure, whose spin can be gathered on fewer atoms than ESR finds. A real centre that hops or tunnels between like distortions shows their average, and one on another of the host's sites may differ.", "approximate_point_group": "C3v", "shells": [{"nucleus": "¹⁰⁷Ag", "count": 1, "role": "the defect's own and the one with the most spin in HSE06", "place_Å": "0.00 0.00 0.00", "neighbours": "4 O at 2.08 to 2.21 Å", "spin_on_each_atom": {"HSE06": 0.454, "DD-PBE0": 0.45, "r²SCAN": 0.381, "PBEsol": 0.34, "PBEsol on the mesh": 0.344}, "spin_in_its_sphere_in_HSE06": {"s": -0.005, "p": 0.006, "d": 0.432, "f": 0.001}, "isotropic_a_MHz": {"HSE06": 103, "DD-PBE0": 100, "r²SCAN": 77.0, "PBEsol": 42.1, "PBEsol on the mesh": 43.4}, "core's_part_of_a_in_HSE06_MHz": 16.7, "axial_b_MHz": {"HSE06": -33.9, "DD-PBE0": -33.6, "r²SCAN": -27.0, "PBEsol": -22.1, "PBEsol on the mesh": -21.2}, "principal_values_in_HSE06_MHz": [137, 137, 35.6], "axis_of_b_in_HSE06": "0.00 0.00 1.00"}, {"nucleus": "¹⁷O", "count": 1, "place_Å": "0.00 0.00 2.08", "from_the_nearest_atom_with_the_most_spin_Å": 2.08, "neighbours": "3 Zn at 2.00 Å and 1 Ag at 2.08 Å", "spin_on_each_atom": {"HSE06": 0.315, "DD-PBE0": 0.312, "r²SCAN": 0.271, "PBEsol": 0.223, "PBEsol on the mesh": 0.222}, "spin_in_its_sphere_in_HSE06": {"s": 0.009, "p": 0.272}, "isotropic_a_MHz": {"HSE06": -57.6, "DD-PBE0": -55.6, "r²SCAN": -63.3, "PBEsol": -31.9, "PBEsol on the mesh": -30.7}, "core's_part_of_a_in_HSE06_MHz": 44.6, "axial_b_MHz": {"HSE06": -51.7, "DD-PBE0": -51.2, "r²SCAN": -44.1, "PBEsol": -34.2, "PBEsol on the mesh": -33.7}, "principal_values_in_HSE06_MHz": [-161, -5.92, -5.92], "axis_of_b_in_HSE06": "0.00 0.00 1.00", "quadrupole_coupling_eQVzz/h_MHz": {"HSE06": -5.65, "DD-PBE0": -5.58, "r²SCAN": -4.43, "PBEsol": -3.33, "PBEsol on the mesh": -3.25}, "η_in_HSE06": 0.0}, {"nucleus": "¹⁷O", "count": 3, "place_Å": "-1.82 1.06 -0.66", "from_the_nearest_atom_with_the_most_spin_Å": 2.21, "neighbours": "3 Zn at 1.93 to 1.95 Å and 1 Ag at 2.21 Å", "spin_on_each_atom": {"HSE06": 0.059, "DD-PBE0": 0.06, "r²SCAN": 0.069, "PBEsol": 0.071, "PBEsol on the mesh": 0.074}, "spin_in_its_sphere_in_HSE06": {"s": 0.002, "p": 0.053}, "isotropic_a_MHz": {"HSE06": -8.76, "DD-PBE0": -8.28, "r²SCAN": -11.2, "PBEsol": -5.04, "PBEsol on the mesh": -5.25}, "core's_part_of_a_in_HSE06_MHz": 8.68, "axial_b_MHz": {"HSE06": -10.4, "DD-PBE0": -10.4, "r²SCAN": -11.3, "PBEsol": -9.68, "PBEsol on the mesh": -9.39}, "principal_values_in_HSE06_MHz": [-29.5, 1.69, 1.49], "axis_of_b_in_HSE06": "0.51 -0.29 0.81", "quadrupole_coupling_eQVzz/h_MHz": {"HSE06": 1.05, "DD-PBE0": 1.06, "r²SCAN": 1.24, "PBEsol": 1.1, "PBEsol on the mesh": 0.93}, "η_in_HSE06": 0.87}, {"nucleus": "⁶⁷Zn", "count": 3, "place_Å": "-1.67 0.97 2.62", "from_the_nearest_atom_with_the_most_spin_Å": 3.26, "neighbours": "4 O at 1.96 to 2.00 Å", "spin_on_each_atom": {"HSE06": 0.002, "DD-PBE0": 0.002, "r²SCAN": 0.004, "PBEsol": 0.006, "PBEsol on the mesh": 0.006}, "spin_in_its_sphere_in_HSE06": {"s": -0.002, "p": -0.002, "d": 0.005}, "isotropic_a_MHz": {"HSE06": -6.67, "DD-PBE0": -6.54, "r²SCAN": -7.22, "PBEsol": -4.96, "PBEsol on the mesh": -5.07}, "axial_b_MHz": {"HSE06": -0.65, "DD-PBE0": -0.67, "r²SCAN": -0.93, "PBEsol": -0.93, "PBEsol on the mesh": -0.92}, "principal_values_in_HSE06_MHz": [-7.97, -6.18, -5.87], "axis_of_b_in_HSE06": "0.50 0.87 0.00", "quadrupole_coupling_eQVzz/h_MHz": {"HSE06": 7.01, "DD-PBE0": 7.0, "r²SCAN": 6.54, "PBEsol": 6.07, "PBEsol on the mesh": 6.06}, "η_in_HSE06": 0.54}, {"nucleus": "¹⁷O", "count": 1, "place_Å": "-0.01 0.01 -3.17", "from_the_nearest_atom_with_the_most_spin_Å": 3.17, "neighbours": "4 Zn at 1.98 to 2.00 Å", "spin_on_each_atom": {"HSE06": 0.006, "DD-PBE0": 0.006, "r²SCAN": 0.004, "PBEsol": 0.005, "PBEsol on the mesh": 0.006}, "spin_in_its_sphere_in_HSE06": {"s": 0.001, "p": 0.004}, "isotropic_a_MHz": {"HSE06": -4.37, "DD-PBE0": -4.43, "r²SCAN": -4.82, "PBEsol": -5.16, "PBEsol on the mesh": -4.43}, "core's_part_of_a_in_HSE06_MHz": 0.52, "axial_b_MHz": {"HSE06": -0.95, "DD-PBE0": -0.92, "r²SCAN": -0.54, "PBEsol": -0.19, "PBEsol on the mesh": -0.23}, "principal_values_in_HSE06_MHz": [-6.26, -3.42, -3.42], "axis_of_b_in_HSE06": "0.00 0.00 1.00", "quadrupole_coupling_eQVzz/h_MHz": {"HSE06": 0.04, "DD-PBE0": 0.05, "r²SCAN": 0.15, "PBEsol": 0.23, "PBEsol on the mesh": 0.24}}, {"nucleus": "¹⁷O", "count": 3, "place_Å": "-0.01 -1.86 4.60", "from_the_nearest_atom_with_the_most_spin_Å": 4.96, "neighbours": "4 Zn at 1.97 Å", "spin_on_each_atom": {"HSE06": 0.009, "DD-PBE0": 0.009, "r²SCAN": 0.014, "PBEsol": 0.015, "PBEsol on the mesh": 0.014}, "spin_in_its_sphere_in_HSE06": {"p": 0.008}, "isotropic_a_MHz": {"HSE06": -2.26, "DD-PBE0": -2.22, "r²SCAN": -3.24, "PBEsol": -2.45, "PBEsol on the mesh": -2.2}, "core's_part_of_a_in_HSE06_MHz": 1.38, "axial_b_MHz": {"HSE06": -1.75, "DD-PBE0": -1.78, "r²SCAN": -2.51, "PBEsol": -2.42, "PBEsol on the mesh": -2.34}, "principal_values_in_HSE06_MHz": [-5.76, -0.51, -0.5], "axis_of_b_in_HSE06": "0.00 -0.49 0.87", "quadrupole_coupling_eQVzz/h_MHz": {"HSE06": -0.12, "DD-PBE0": -0.12, "r²SCAN": -0.19, "PBEsol": -0.18, "PBEsol on the mesh": -0.14}, "η_in_HSE06": 0.45}, {"nucleus": "⁶⁷Zn", "count": 3, "place_Å": "-1.66 0.96 -2.60", "from_the_nearest_atom_with_the_most_spin_Å": 3.23, "neighbours": "4 O at 1.95 to 1.98 Å", "spin_on_each_atom": {"HSE06": 0.003, "DD-PBE0": 0.003, "r²SCAN": 0.006, "PBEsol": 0.008, "PBEsol on the mesh": 0.008}, "spin_in_its_sphere_in_HSE06": {"s": -0.001, "d": 0.003}, "isotropic_a_MHz": {"HSE06": -3.02, "DD-PBE0": -2.97, "r²SCAN": -4.31, "PBEsol": -2.94, "PBEsol on the mesh": -2.8}, "axial_b_MHz": {"HSE06": 0.56, "DD-PBE0": 0.59, "r²SCAN": 0.99, "PBEsol": 1.05, "PBEsol on the mesh": 0.98}, "principal_values_in_HSE06_MHz": [-3.72, -3.44, -1.91], "axis_of_b_in_HSE06": "-0.35 0.20 0.92", "quadrupole_coupling_eQVzz/h_MHz": {"HSE06": 2.41, "DD-PBE0": 2.39, "r²SCAN": 2.15, "PBEsol": 2.14, "PBEsol on the mesh": 2.13}, "η_in_HSE06": 0.03}, {"nucleus": "⁶⁷Zn", "count": 6, "place_Å": "1.63 2.87 0.02", "from_the_nearest_atom_with_the_most_spin_Å": 3.3, "neighbours": "4 O at 1.94 to 1.98 Å", "spin_on_each_atom": {"HSE06": -0.001, "DD-PBE0": -0.001, "r²SCAN": 0.0, "PBEsol": 0.002, "PBEsol on the mesh": 0.002}, "isotropic_a_MHz": {"HSE06": -1.55, "DD-PBE0": -1.54, "r²SCAN": -2.21, "PBEsol": -2.2, "PBEsol on the mesh": -2.38}, "axial_b_MHz": {"HSE06": -0.1, "DD-PBE0": -0.1, "r²SCAN": -0.23, "PBEsol": -0.28, "PBEsol on the mesh": -0.28}, "principal_values_in_HSE06_MHz": [-1.74, -1.51, -1.39], "axis_of_b_in_HSE06": "0.93 -0.18 0.32", "quadrupole_coupling_eQVzz/h_MHz": {"HSE06": -4.48, "DD-PBE0": -4.48, "r²SCAN": -4.49, "PBEsol": -4.44, "PBEsol on the mesh": -4.3}, "η_in_HSE06": 0.55}], "agreement_between_methods": {"about": "Each is against HSE06. The overlap is 1 − Σ|s − s′|/Σ(|s| + |s′|) over all atoms, and is 1 where their spins are the same. The counts and the mean are over the shells above that have a principal value of 5 MHz or more in HSE06, and the mean is of the changes' sizes, in the principal value whose axis lies nearest to that of HSE06's largest. DD-PBE0 has nearly HSE06's share of exact exchange in this host, so their agreement is little test.", "DD-PBE0": {"overlap_of_the_atoms'_spins": 0.99, "shells_with_the_same_sign_of_a": "6 of 6", "same_strongest_shell": true, "mean_change_in_the_largest_principal_value_percent": 1}, "r²SCAN": {"overlap_of_the_atoms'_spins": 0.88, "shells_with_the_same_sign_of_a": "6 of 6", "same_strongest_shell": true, "mean_change_in_the_largest_principal_value_percent": 18}, "PBEsol": {"overlap_of_the_atoms'_spins": 0.79, "shells_with_the_same_sign_of_a": "6 of 6", "same_strongest_shell": true, "mean_change_in_the_largest_principal_value_percent": 27}}, "host_crystal": {"space_group": "P6_3mc", "primitive_cell_Å": ["3.2354 0.0000 0.0000", "-1.6177 2.8020 0.0000", "0.0000 0.0000 5.2115"], "supercell_matrix": [[2, 4, -1], [1, -3, -1], [-4, -3, -1]], "nearest_image_Å": 12.4}, "run_times": ["a rough start in PBEsol or PBEsol+U, an HSE06 relaxation, and the couplings in HSE06 and then in the three other methods, and in PBEsol on a mesh, in VASP (140 atoms): 5,616 s on 32 vCPUs (AMD EPYC)."]}